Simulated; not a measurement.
{"subject": "4H-SiC with B on 0.781% of the C sites (3.8×10²⁰ cm⁻³)", "series": ["Dopants on 0.781% of the C sites of 4H-SiC (3.8×10²⁰ cm⁻³)", "B on C in 4H-SiC"], "host": {"name": "4H-SiC", "space_group": "P6_3mc", "conventional_vectors_ang": {"a": [1.539, -2.665, 0.0], "b": [-3.078, 0.0, 0.0], "c": [0.0, 0.0, -10.077]}, "about": "Its lattice was relaxed beforehand in our DFT code, with r²SCAN.", "conduction_edge_at": "M", "valence_edge_at": "Γ"}, "cell": {"about": "One neutral dopant in a periodic cell with the undoped lattice, so the dopants form an ordered array, all of them substitutional, with no pairs, clusters or compensating defects. It doesn't show whether so much can be dissolved, or how much of it would be active in a real sample. In particular, one neutral dopant can't form a negative DX centre by taking another's electron.", "formula": "Si128C127B", "nearest_dopants_apart_ang": 12.3, "vectors_ang": [[12.311, 0.0, 0.0], [-6.156, 10.662, 0.0], [0.0, 0.0, 20.154]]}, "structure": {"method": "r²SCAN in VASP 6.6.1 (our patched build), on a k-mesh of 3×3×3, through Γ, with our own optimiser. PBEsol first relaxed 12 starts with no symmetry in a cell of 72 atoms: the dopant on each of the 2 distinct sites, and on the best one or two, with its neighbours moved out or in, with a bond broken in either of two ways, and shaken. r²SCAN then relaxed the lowest few there, each with the symmetry that it nearly had, and the best once more with no symmetry and a bond stretched. The lowest, and up to three others that might be lower at this concentration, were then relaxed in this cell. A form with less symmetry is taken only if it's lower by about 0.03 eV. In r²SCAN, a dopant whose valence differs from the replaced atom's began with a moment, and unless one is given lost it, or was lower without it. A hybrid's own relaxation, which wasn't run, might trap a carrier that this leaves free.", "site": "C 2a, beside 4 Si (quasi-cubic)", "point_group": "3m", "keeps_the_site's_symmetry": true, "dopant's_move_ang": 0.01, "bonds_ang": ["Si 1.916", "Si 1.935", "Si 1.935", "Si 1.935"], "moment_bohr_magnetons": 0.51, "the_replaced_atom's_bonds_ang": ["Si 1.886", "Si 1.886", "Si 1.886", "Si 1.889"], "atoms_near_the_dopant_ang": ["B 0.000 0.000 0.000", "Si 0.000 0.000 -1.916", "Si -1.572 -0.908 0.671", "Si 1.572 -0.908 0.671", "Si 0.000 1.815 0.671", "C -1.551 2.684 0.013", "C 1.549 -2.686 0.013", "C 3.100 0.002 0.013", "C 1.551 2.684 0.013", "C -3.100 0.002 0.013", "C -1.549 -2.686 0.013", "C 0.000 -1.794 -2.531", "C -1.553 0.897 -2.531", "C 1.553 0.897 -2.531", "C -1.556 -0.899 2.564", "C 1.556 -0.899 2.564", "C 0.000 1.797 2.564", "Si 0.000 0.000 3.157", "Si -1.538 2.661 -1.878", "Si 1.536 -2.663 -1.878", "Si 3.074 0.001 -1.878", "Si 1.538 2.661 -1.878", "Si -3.074 0.001 -1.878", "Si -1.536 -2.663 -1.878", "Si -3.078 1.777 0.648", "Si 0.000 -3.554 0.648", "Si 3.078 1.777 0.648"], "other_forms": [{"energy_over_it_eV": 0.05, "site": "C 2b, beside 4 Si (hexagonal)", "point_group": "3m", "keeps_the_site's_symmetry": true, "dopant's_move_ang": 0.02, "bonds_ang": ["Si 1.924", "Si 1.934", "Si 1.934", "Si 1.934"], "moment_bohr_magnetons": 0.59}], "notes": ["Another site or form lies close, and the other methods might prefer it."]}, "lattice_strain": {"method": "r²SCAN in VASP 6.6.1 (our patched build): the doped cell's stress, less the undoped cell's and corrected for the plane waves' cutoff and the forces left on its atoms, over the host's stiffness. This is the strain that would free the cell, to first order, averaged over the dopant's orientations. It includes the free carriers' own effect. The bands below are at the undoped lattice, and the gap's further change is the undoped host's under this strain, in r²SCAN.", "known_error": "Against measured lattices, for 17 dopants in Si, Ge, diamond, GaAs, GaSb and two oxides, the median error in the strain over the dopants' density was 0.25 Å³, or 9%, with every sign right, which passed our check. In those oxides, Nb's in SrTiO₃ was 1% too large, and Sn's in In₂O₃ 37% too small. It has no layered host.", "mean_linear_strain_percent": 0.061, "by_axis_percent": {"across c": 0.044, "along c": 0.096}, "linear_strain_over_the_dopants'_density_ang3": 1.62, "gap's_further_change_eV": -0.004}, "bands": {"method": "Each method is a self-consistent run in VASP 6.6.1 (our patched build) on the structure above, with a Gaussian smearing of 0.08 eV and no spin–orbit coupling. Our own script unfolds its orbitals by projecting them on the host's Bloch states. A doped cell's band edge is where most of the weight of the host's edge state has gone, so the dopant's own states may lie in the gap beyond it. Where the dopant splits degenerate states, an edge or valley is the mean of those that fold onto one k-point of the cell. Changes are from the same cell with no dopant, and an edge's own shift is against the mean potential at the cores of the host's atoms beyond the dopant's neighbours. A share on an atom is that of the weight within all the atoms' spheres. Carriers count as free where over half of their orbital (or 35%, if that gives a whole number of them) lies on the host's few states nearest the edge, or nearly all on its nearest dozen, and the edge itself holds some. Two filled orbitals that share one such state evenly count as one. The plane waves reach 430 eV, with the PAW files B_GW, C_GW and Si_GW. Levels are from the doped cell's valence edge, and their ranges are over the k-points that were run. The dopant's own are the states with over a quarter of their weight on it, within the energies that were looked at. For these levels, an edge that isn't well defined is taken as the undoped cell's, aligned by the potential at the cores, or, in a cell with no free carriers or partly filled band, as its lowest empty level, if that is higher.", "known_error": "Which of a dopant's carriers are bound, and its own levels, weren't checked against measurements, and one dopant in a cell can't be a mixture of charge states. Mo on 6.25% of In₂O₃'s In sites has no free electrons here in HSE06, though measured Mo-doped films have 2 to 5×10²⁰ cm⁻³. In our tests on F in ZnO and Al in Si, a cutoff of 620 eV with finer grids moved the meta-GGAs' change of gap, Fermi level and mass by at most 1%. For Al in 54 atoms of Si, a finer k-mesh moved HSE06's by 3%, 1% and under 1%. The array's shape matters. For 147 dopants in two shapes of cell, scaled to one concentration, r²SCAN's change of gap differed by a median of 0.012 eV (28% of it), and for one in ten by over 0.04 eV, or more than its own size.", "r²SCAN, a meta-GGA": {"k_mesh": "3×3×3, through Γ", "spin": "It was started with a moment, and the array's moments are all parallel. An edge's level is the two spins' mean.", "outcome": "The dopant mixes so strongly with the host's valence band that its holes are neither clearly free nor clearly bound, so they are given no number, Fermi level or mass.", "moment_bohr_magnetons": {"in_the_dopant's_sphere": 0.07, "in_its_neighbours'": 0.04}, "undoped_gap_eV": 2.605, "conduction_edge": {"shift_eV": 0.022, "weight_kept_percent": 99, "on_the_dopant_percent": 0.3, "minority_spin_over_majority_eV": 0.002}, "valence_edge": {"note": "It isn't well defined, since the dopant spreads its weight over levels that lie well apart.", "split_in_the_majority_spin_between": [{"shift_eV": -0.09, "weight_percent": 44}, {"shift_eV": 0.16, "weight_percent": 51}]}, "impurity_bands_in_the_gap": [{"spin": "majority", "mean_eV": 0.07, "range_eV": [-0.1, 0.16], "filled_percent": 81, "on_the_dopant_percent": 13, "on_its_neighbours_percent": 12, "can_hold_electrons": 1}, {"spin": "minority", "mean_eV": 0.16, "range_eV": [-0.01, 0.25], "filled_percent": 36, "on_the_dopant_percent": 16, "on_its_neighbours_percent": 15, "can_hold_electrons": 1}], "energies_looked_at_eV": [-1.0, 5.7]}, "TASK, a meta-GGA made for band gaps": {"k_mesh": "3×3×3, through Γ", "spin": "It was started with a moment, and the array's moments are all parallel. An edge's level is the two spins' mean.", "outcome": "The dopant mixes so strongly with the host's valence band that its holes are neither clearly free nor clearly bound, so they are given no number, Fermi level or mass.", "moment_bohr_magnetons": {"cell": 0.64, "in_the_dopant's_sphere": 0.1, "in_its_neighbours'": 0.06}, "undoped_gap_eV": 2.955, "conduction_edge": {"shift_eV": 0.022, "weight_kept_percent": 99, "on_the_dopant_percent": 0.3, "minority_spin_over_majority_eV": 0.002}, "valence_edge": {"note": "It isn't well defined, since the dopant spreads its weight over levels that lie well apart.", "split_in_the_majority_spin_between": [{"shift_eV": -0.097, "weight_percent": 41}, {"shift_eV": 0.156, "weight_percent": 54}]}, "impurity_bands_in_the_gap": [{"spin": "majority", "mean_eV": 0.06, "range_eV": [-0.11, 0.16], "filled_percent": 87, "on_the_dopant_percent": 12, "on_its_neighbours_percent": 12, "can_hold_electrons": 1}, {"spin": "minority", "mean_eV": 0.19, "range_eV": [0.02, 0.29], "filled_percent": 29, "on_the_dopant_percent": 16, "on_its_neighbours_percent": 16, "can_hold_electrons": 1}], "energies_looked_at_eV": [-1.0, 6.4]}, "LAK, a meta-GGA made for gaps and bonding": {"k_mesh": "3×3×3, through Γ", "spin": "It was started with a moment, and the array's moments are all parallel. An edge's level is the two spins' mean.", "outcome": "The dopant mixes so strongly with the host's valence band that its holes are neither clearly free nor clearly bound, so they are given no number, Fermi level or mass.", "moment_bohr_magnetons": {"cell": 0.6, "in_the_dopant's_sphere": 0.09, "in_its_neighbours'": 0.05}, "undoped_gap_eV": 3.008, "conduction_edge": {"shift_eV": 0.021, "weight_kept_percent": 99, "on_the_dopant_percent": 0.3, "minority_spin_over_majority_eV": 0.001}, "valence_edge": {"note": "It isn't well defined, since the dopant spreads its weight over levels that lie well apart.", "split_in_the_majority_spin_between": [{"shift_eV": -0.093, "weight_percent": 42}, {"shift_eV": 0.155, "weight_percent": 53}]}, "impurity_bands_in_the_gap": [{"spin": "majority", "mean_eV": 0.06, "range_eV": [-0.1, 0.15], "filled_percent": 85, "on_the_dopant_percent": 13, "on_its_neighbours_percent": 13, "can_hold_electrons": 1}, {"spin": "minority", "mean_eV": 0.19, "range_eV": [0.02, 0.28], "filled_percent": 31, "on_the_dopant_percent": 17, "on_its_neighbours_percent": 16, "can_hold_electrons": 1}], "energies_looked_at_eV": [-1.0, 6.1]}, "no_result": {"HSE06": "It wasn't run in this cell."}}, "run_times": ["PBEsol relaxation of a doped cell in VASP, 12 runs (72 atoms): 203 to 483 s each on 8 vCPUs (AMD EPYC).", "r²SCAN relaxation of a doped cell in VASP, 5 runs (72 to 256 atoms): 518 to 13,199 s each on 32 vCPUs (AMD EPYC).", "r²SCAN bands of the doped cell in VASP (256 atoms): 7,869 s on 32 vCPUs (AMD EPYC).", "r²SCAN bands of the undoped cell in VASP (256 atoms): 3,751 s on 32 vCPUs (AMD EPYC).", "r²SCAN bands of the undoped cell with carriers in a uniform background in VASP (256 atoms): 3,068 s on 32 vCPUs (AMD EPYC).", "TASK bands of the doped cell in VASP (256 atoms): 6,519 s on 32 vCPUs (Intel Xeon).", "TASK bands of the undoped cell in VASP (256 atoms): 2,462 s on 32 vCPUs (AMD EPYC).", "TASK bands of the undoped cell with carriers in a uniform background in VASP (256 atoms): 2,646 s on 32 vCPUs (AMD EPYC).", "LAK bands of the doped cell in VASP (256 atoms): 11,438 s on 32 vCPUs (AMD EPYC).", "LAK bands of the undoped cell in VASP (256 atoms): 3,031 s on 32 vCPUs (AMD EPYC).", "LAK bands of the undoped cell with carriers in a uniform background in VASP (256 atoms): 3,905 s on 32 vCPUs (Intel Xeon).", "r²SCAN stress of the doped cell in VASP (256 atoms): 9,943 s on 32 vCPUs (AMD EPYC).", "r²SCAN stress of the undoped cell in VASP (256 atoms): 3,316 s on 32 vCPUs (AMD EPYC)."]}